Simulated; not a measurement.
{"property": "migration barrier of a dopant or an impurity", "host": "SiC", "host_structure": "4H", "guest": "Al", "defect": "interstitial Al", "charge": 3, "unpaired_electrons": 0, "choice_of_charge": "A rough first look in r²SCAN tried the charges +3 and +1. This one was taken as the lowest of those over part of the gap. It needn't be the stable one at a given Fermi level.", "definition": "The highest point of the lowest path that was found on which the guest can travel without end in at least one direction, counted from the defect's lowest form (a form is a relaxed local minimum), at a fixed charge and spin. As for diffusion in equilibrium, the path needn't pass through that form, though a guest that starts there has to get out of it first. The guest may take a host atom's site while that atom stays beside it (within 3.3 Å for the lowest form, unless the path has a lower one, and about 4.7 Å on the way, or 0.3 Å more in the larger cell). It leaves out the energy to form the defect, and any trapping at others.", "method": "Plane-wave PAW DFT in our DFT code, on the host's r²SCAN lattice, with the supercell fixed and all atoms free. Forms were relaxed from many starts and joined by climbing-image elastic bands, in r²SCAN at 420 eV, in 96 sites with one mean-value k-point. The search then went on from its low forms and hops in 400 sites with one mean-value k-point. In all it took 86 relaxations and 62 bands in r²SCAN. r²SCAN's barrier is from single points on the deciding structures, at 520 eV with 2×2×2 k-points. HSE06's adds to each of those the change from r²SCAN to HSE06 in the 96-site cell, where both relaxed the forms and the bands. HSE06 had no search of its own. The barrier has no spin polarisation. Single points at 420 eV, with the searches' k-points, then tested the lowest form and the highest saddle against r²SCAN's triplet and, if that lay under 2.5 eV above, against a start with opposite spins. Warnings about magnetism can come from those. A charged cell has a uniform background, and no correction, which would nearly cancel in a barrier. There is no zero-point, thermal, spin–orbit or added dispersion term.", "known_errors": "Against measured barriers of interstitials, r²SCAN missed 13 in covalent semiconductors, mostly silicon, by 0.11 eV on average (at worst 0.75 too low); 5 of H, Li and He in TiO₂, SnO₂ and In₂O₃ by 0.42 eV on average (at worst 1.15 too low); and 10 loosely measured ones, most in nitrides, by 0.43 eV on average (at worst 1.15 too low). HSE06 did about as well. None was of a halogen or in HfO₂, ZrO₂ or Al₂O₃, and a measured barrier can include trapping or be along a harder direction. The search can miss a lower form or path. A second one, with other random starts and twice the effort, moved 3 of 97 barriers by over 0.1 eV. VASP, on the same structures, came within 0.02 eV of 18 r²SCAN barriers of closed-shell defects in hosts with a gap, on average, and 0.11 at worst.", "migration_barrier_eV": {"r2SCAN": 2.42, "HSE06": 2.42}, "r2SCAN_barrier_is_for_travel": "within the (0 0 1) plane", "directions": {"about": "These are r²SCAN's as relaxed, and those by extent count from form A. Directions and planes are in the conventional cell, and stand for their equivalents, which together may span more dimensions than one path does. All but the lowest had a lighter search, and so are upper bounds.", "r2SCAN_barriers_by_extent_of_travel_eV": {"within the (0 0 1) plane": 2.42, "in all three dimensions": 3.16}}, "path": {"about": "Structures and energies here are r²SCAN's as relaxed, before the final single points, and energies count from form A. A letter stands for all of a form's copies by symmetry, and a hop may be taken either way. Up to five of the lowest forms are listed, with those on the path. Other atoms than those named may lie well off their sites.", "forms": {"A": {"r2SCAN_energy_eV": 0.0, "is": "Al between the sites. Nearest to the guest are 4 C at 1.89 Å."}, "B": {"r2SCAN_energy_eV": 0.59, "is": "Al between the sites. Nearest to the guest are 3 C at 1.94 to 1.95 Å, 3 Si at 2.28 Å and 3 C at 2.41 Å."}, "C": {"r2SCAN_energy_eV": 1.17, "is": "Al on a site of Si, with a displaced Si atom 2.4 Å from it. Nearest to the guest are 2 C at 1.88 to 1.89 Å and 2 C at 2.10 to 2.17 Å."}, "D": {"r2SCAN_energy_eV": 1.19, "is": "Al on a site of Si, with a displaced Si atom 2.4 Å from it. Nearest to the guest are 2 C at 1.89 Å and 2 C at 2.12 to 2.13 Å."}, "E": {"r2SCAN_energy_eV": 2.19, "is": "Al between the sites. Nearest to the guest are 3 C at 1.86 to 2.05 Å and 2 Si at 2.24 to 2.26 Å."}}, "hops": [{"hop": 1, "between": ["A", "E"], "largest_moves": "Al by 1.7 Å", "r2SCAN_energies_along_it_eV": [0.0, 0.74, 1.67, 2.42, 2.28, 2.19], "is_the_highest": true}], "a_sequence_of_hops_that_repeats": [1, 1], "at_the_highest_saddle": "Nearest to the guest are 2 C at 1.81 to 1.89 Å and 1 C at 2.12 Å."}, "r2SCAN_as_relaxed_by_sites_in_the_supercell_eV": {"96": 2.43, "400": 2.42, "96, for the larger cell's form and saddle": 2.43}, "structures": {"about": "The cells are the host's r²SCAN ones. The atoms are those within 4.5 Å of the guest, in Å from it, as r²SCAN relaxed them. The saddle needn't lie beside the lowest form.", "space_group": "P6_3mc (186)", "conventional_cell_ang": [[3.078, 0.0, 0.0], [-1.539, 2.665, 0.0], [0.0, 0.0, 10.077]], "supercell_ang": [[15.388, 0.0, 0.0], [-7.694, 13.326, 0.0], [0.0, 0.0, 20.153]], "lowest_form": ["Al 0.00 0.00 0.00", "C 1.54 0.89 0.63", "C 0.00 0.00 -1.89", "C -1.54 0.89 0.63", "C 0.00 -1.78 0.63", "Si -1.68 -0.97 1.38", "Si 1.68 -0.97 1.38", "Si 0.00 1.94 1.38", "Si -1.68 0.97 -1.39", "Si 1.68 0.97 -1.39", "Si 0.00 -1.94 -1.39", "C -3.12 -0.01 -1.90", "C -3.11 -1.80 0.63", "C -1.57 -2.69 -1.90", "C 3.11 -1.80 0.63", "C 0.00 3.60 0.63", "C 1.55 2.71 -1.90", "C -1.55 2.71 -1.90", "C 3.12 -0.01 -1.90", "C 1.57 -2.69 -1.90", "C 1.55 -0.90 3.21", "C 0.00 1.79 3.21", "C -1.55 -0.90 3.21", "Si -3.10 -1.79 -1.26", "Si 0.00 3.58 -1.26", "Si 3.10 -1.79 -1.26", "Si 3.12 1.80 1.28", "Si -3.12 1.80 1.28", "Si 0.00 -3.60 1.28", "Si 0.00 0.00 -3.83", "Si 1.55 0.90 3.82", "Si -1.55 0.90 3.82", "Si 0.00 -1.80 3.82"], "highest_saddle": ["Al 0.00 0.00 0.00", "C -1.14 0.03 1.40", "C 0.44 0.99 -1.55", "C 1.85 0.04 1.03", "Si 0.39 -0.95 2.01", "Si -1.27 0.10 -1.91", "Si 2.14 0.02 -0.91", "C -1.10 -1.69 -1.46", "Si 0.44 -2.63 -0.80", "Si -1.16 1.85 1.80", "C 0.39 -2.60 1.11", "C 0.38 2.70 1.07", "Si 0.40 2.79 -0.82", "C 1.96 -1.73 -1.46", "Si 1.93 1.85 1.72", "C -2.77 1.01 -1.54", "Si -2.71 -0.84 1.77", "Si 0.51 1.01 -3.45", "Si -2.69 -2.59 -0.79", "C -2.67 -2.60 1.09", "C 0.42 -0.86 3.79", "Si -2.68 2.75 -0.81", "C -2.68 2.71 1.08", "Si 3.47 -0.85 1.71", "C 3.55 0.98 -1.47", "C -1.16 0.07 -3.85", "Si -1.12 -1.85 -3.41", "C -1.14 3.62 -1.45", "Si -1.16 -3.51 1.74", "Si 1.96 -1.73 -3.36", "C -1.14 1.86 3.67", "Si -4.23 0.06 -0.81", "C -4.21 0.06 1.08", "C 1.95 3.62 -1.44", "Si 1.95 -3.52 1.73", "Si -1.17 0.07 4.29", "C 1.97 0.06 -3.99", "Si 3.51 -2.63 -0.80", "C 3.47 -2.61 1.08", "C 1.93 1.82 3.61"]}, "warnings_in_any_run_including_those_set_aside": {"cutoff_below_recommended": "The cutoff of 420 eV is below the recommended 500 eV.", "neb_end_point": "The first end point is at least 2.175 eV higher than another geometry on the same side of the energy maximum, so the barrier from this end point is underestimated.", "lost_moment": "An atom or the cell lost its initial magnetic moment."}, "run_times": ["a first look at one charge, with several r²SCAN relaxations side by side, in our DFT code (97 atoms): 72 s on 16 vCPUs (AMD EPYC).", "a stretch of the search, which is many r²SCAN relaxations and elastic bands, in our DFT code, 3 runs (97 to 401 atoms): 385 to 4,471 s each on 16 vCPUs (AMD EPYC, Intel Xeon).", "r²SCAN single point, in our DFT code, 2 runs (97 atoms): 11 to 16 s each on 16 vCPUs (AMD EPYC).", "r²SCAN single point, at the higher cutoff and on the finer mesh, in our DFT code, 2 runs (401 atoms): 278 to 333 s each on 16 vCPUs (AMD EPYC).", "relaxations in r²SCAN and then in HSE06, in our DFT code (97 atoms): 50 s on 16 vCPUs (AMD EPYC).", "elastic bands in r²SCAN and then in HSE06, with their ends' relaxations, in our DFT code (97 atoms): 170 s on 16 vCPUs (AMD EPYC).", "HSE06 single point, in our DFT code (97 atoms): 30 s on 16 vCPUs (AMD EPYC).", "r²SCAN single points that test a closed shell against spin-polarised states, in our DFT code, 3 runs (97 to 401 atoms): 31 to 554 s each on 16 vCPUs (AMD EPYC)."]}